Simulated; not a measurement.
{"material": "amorphous Si₂N₂O", "defect": "F in place of N", "method": "These results are calculated by density functional theory, in the hybrid HSE06 unless a key names another functional. The film is modelled by 6 periodic cells, with no surface, which were chosen from 32 for a low energy, a wide gap and few dangling bonds. First the learned potential PET-MAD-S 1.6 quenched 1 from the melt at about 60 K/ps, with springs to keep hot anions from pairing; learned NEP potentials quenched 5 from the melt at about 4 K/ps and a chosen density, with springs against gas molecules, and the learned PET-MAD-S 1.6 annealed those. r²SCAN then aged each by keeping whichever of over 100 local disturbances lowered it, and r²SCAN+rVV10 relaxed it to zero stress. Plain r²SCAN then relaxed its atoms once more. Each site is a random N atom of a cell. The film only relaxes about the defect, and isn't melted or annealed with it, so an impurity that was there during growth may be bonded otherwise. Our plane-wave PAW DFT code relaxed each charge at fixed volume and spin, first in r²SCAN (500 eV) from distorted starts and from the neighbouring charges' structures, and then in HSE06 (450 eV) from the best of those, at the k-point (¼, ¼, ¼), with Γ too for the band edges. Spin–orbit coupling and zero-point motion are left out. Charged cells have Kumagai and Oba's correction, and vertical levels that of Gake et al., both in our own code, with the film's dielectric constants from perturbation theory in r²SCAN, at Γ in one to three of its cells. A carrier that is trapped away from the defect gets a point charge of its own, even in a neutral cell. Where such a neutral has one pair and no spin, the defect's point charge is shifted by the dipole of the ions' moves. With a distant carrier the correction is rough, and can be off by more than the error stated below.", "known_error": "In our tests, mostly on vacancies, H and main-group guests in oxides and nitrides, a site's thermodynamic level in HSE06 moved by 0.05 eV in VASP at the same structures (root mean square), by 0.2 in a cell four times as large, and by 0.2 with 60% more starts, which moved a mean of six sites by 0.1. Most hardly moved, and a few by 1 eV or more. Those starts moved HSE06's vertical levels by 0.4 eV, and formation energies in both HSE06 and r²SCAN by 0.2, apart from two sites in Si₃N₄. Where we compared them, HSE06's gaps of such cells lay from about 1.5 eV under measured ones (SiO₂ and AlN) to about 1 over (Nb₂O₅), so whether a level near an edge is in a real film's gap isn't settled.", "check_against_measurements": "We found no measured level of an identified defect in an amorphous nitride. In HSE06, eleven vertical levels in amorphous oxides were 0.9 eV from measured absorption, photoemission and detrapping energies (root mean square), which misses our bar of 0.6, though an absorption also has the attraction that these leave out. The error in a change was 1.2 eV, against 2.1 for predicting none. HSE06's thermodynamic levels in two silicate glasses failed against redox potentials in melts: under 80% of pairs were in order, and changes were worse than predicting none. A melt compensates each charge and these cells don't, and the errors follow the defect's charge, by about 1 eV for each unit.", "warnings": ["Some of these results are doubtful; see the notes after them."], "definitions": "A level is the Fermi level at which two relaxed charges are equal in energy, whatever barrier lies between them. A vertical level keeps the atoms of its first charge, and has no attraction between electron and hole. Each method's edges are its own highest filled and lowest empty levels of the same cell with nothing added. They can be tail states, and they and the film's own traps can lie on the miscoordinated atoms that a fast quench leaves. U is the level at which a charge gains an electron less that at which it loses one. It is given only at sites where every carrier is on or beside the defect, so its mean needn't be the difference of the mean levels. A carrier counts as spread if under about half of it lies in a sphere of 15 atoms' volume. So small a cell can't hold a shallow, hydrogen-like state. A state with no unpaired electron is spin-restricted. Each method has its own state of each charge, which is the lowest that it found before any correction, except that one with a spread carrier has to be 0.7 eV lower to count, and one with a carrier trapped elsewhere 0.5 eV. Charges that weren't tried can be lower, as the film itself can trap further carriers. A bond is any contact within 0.45 Å of the covalent radii's sum that no third atom bridges at over 80°. But two cations, or two anions, that have two N or O neighbours in common count as bonded only if they share a filled orbital near the gap. Formation energies have the Fermi level at the method's own valence edge, and exchange atoms with F₂ molecules and N₂ molecules. They leave out what the glass itself gained, where undoing the defect shows a gain.", "charges_tried": ["+2", "+1", "0", "−1"], "sites": 6, "levels": [{"charges": "+2/+1", "above_valence_edge_in_hse06_ev": {"mean": 2.04, "standard_deviation": 0.4, "sites": 6}, "below_conduction_edge_in_hse06_ev": {"mean": 2.64, "standard_deviation": 0.3, "sites": 6}, "above_valence_edge_by_site_in_hse06_ev": [2.18, 2.16, 1.26, 2.0, 2.28, 2.36], "above_valence_edge_where_all_carriers_are_on_or_beside_the_defect_in_hse06_ev": {"mean": 1.98, "standard_deviation": 0.41, "sites": 5}, "above_valence_edge_in_r2scan_ev": {"mean": 1.3, "standard_deviation": 0.4, "sites": 6}, "notes_on_hse06": ["At 5 of the 6 sites the spin changes on the atoms beside the F, and hardly on the F itself.", "At 1 of the 6 sites a carrier lies mainly on the film's atoms beyond the defect's first neighbours at charge +1, in a trap that the film has anyway or that the defect made."]}, {"charges": "+1/0", "above_valence_edge_in_hse06_ev": {"mean": 1.43, "standard_deviation": 0.4, "sites": 6}, "below_conduction_edge_in_hse06_ev": {"mean": 3.26, "standard_deviation": 0.6, "sites": 6}, "above_valence_edge_by_site_in_hse06_ev": [0.77, 1.14, 1.55, 1.8, 1.74, 1.56], "above_valence_edge_where_all_carriers_are_on_or_beside_the_defect_in_hse06_ev": {"mean": 0.96, "standard_deviation": 0.26, "sites": 2}, "above_valence_edge_in_r2scan_ev": {"mean": 0.83, "standard_deviation": 0.4, "sites": 6}, "notes_on_hse06": ["At 3 of the 6 sites a carrier lies mainly on the film's atoms beyond the defect's first neighbours at charge 0, in a trap that the film has anyway or that the defect made.", "At 2 of the 6 sites the spin changes on the atoms beside the F, and hardly on the F itself.", "At 1 of the 6 sites a carrier lies mainly on the film's atoms beyond the defect's first neighbours at charge +1, in a trap that the film has anyway or that the defect made."]}, {"charges": "0/−1", "above_valence_edge_in_hse06_ev": null, "below_conduction_edge_in_hse06_ev": null, "above_valence_edge_by_site_in_hse06_ev": [4.46, 3.62, 3.58, null, 4.26, null], "above_valence_edge_where_all_carriers_are_on_or_beside_the_defect_in_hse06_ev": {"mean": 4.04, "standard_deviation": 0.59, "sites": 2}, "above_valence_edge_in_r2scan_ev": null, "notes_on_hse06": ["At 2 of the 6 sites the spin changes on the atoms beside the F, and hardly on the F itself.", "At 2 of the 6 sites a carrier lies mainly on the film's atoms beyond the defect's first neighbours at charge 0 and −1, in a trap that the film has anyway or that the defect made.", "At 2 of the 6 sites there is no value, as our model of point charges can't reliably place the carriers of charge −1."]}, {"charges": "+2/0", "above_valence_edge_in_hse06_ev": {"mean": 1.73, "standard_deviation": 0.26, "sites": 6}, "below_conduction_edge_in_hse06_ev": {"mean": 2.95, "standard_deviation": 0.37, "sites": 6}, "above_valence_edge_by_site_in_hse06_ev": [1.47, 1.65, 1.41, 1.9, 2.01, 1.96], "above_valence_edge_where_all_carriers_are_on_or_beside_the_defect_in_hse06_ev": {"mean": 1.7, "standard_deviation": 0.25, "sites": 3}, "above_valence_edge_in_r2scan_ev": {"mean": 1.07, "standard_deviation": 0.27, "sites": 6}, "notes_on_hse06": ["At 3 of the 6 sites a carrier lies mainly on the film's atoms beyond the defect's first neighbours at charge 0, in a trap that the film has anyway or that the defect made."]}], "vertical_levels": [{"from_charge": "+2", "to_charge": "+1", "above_valence_edge_in_hse06_ev": {"mean": 3.04, "sites": 1}, "below_conduction_edge_in_hse06_ev": {"mean": 1.19, "sites": 1}, "above_valence_edge_by_site_in_hse06_ev": [null, null, 3.04, null, null, null], "notes_on_hse06": ["At 5 of the 6 sites there is no value, as a carrier lay away from the defect, the orbital nearest the gap wasn't the defect's, the changed state wasn't found on it, or a calculation failed. Any mean leaves such sites out."]}, {"from_charge": "+1", "to_charge": "+2", "above_valence_edge_in_hse06_ev": {"mean": -0.19, "standard_deviation": 0.67, "sites": 5}, "below_conduction_edge_in_hse06_ev": {"mean": 4.89, "standard_deviation": 0.5, "sites": 5}, "above_valence_edge_by_site_in_hse06_ev": [0.41, -0.45, -0.92, -0.62, 0.61, null], "notes_on_hse06": ["At 3 of the 6 sites it lies within the valence band.", "At 1 of the 6 sites there is no value, as a carrier lay away from the defect, the orbital nearest the gap wasn't the defect's, the changed state wasn't found on it, or a calculation failed. Any mean leaves such sites out."]}, {"from_charge": "+1", "to_charge": "0", "above_valence_edge_in_hse06_ev": {"mean": 3.83, "standard_deviation": 0.46, "sites": 5}, "below_conduction_edge_in_hse06_ev": {"mean": 0.87, "standard_deviation": 0.34, "sites": 5}, "above_valence_edge_by_site_in_hse06_ev": [4.2, 3.64, 3.3, 3.59, 4.42, null], "notes_on_hse06": ["At 1 of the 6 sites there is no value, as a carrier lay away from the defect, the orbital nearest the gap wasn't the defect's, the changed state wasn't found on it, or a calculation failed. Any mean leaves such sites out."]}, {"from_charge": "−1", "to_charge": "0", "above_valence_edge_in_hse06_ev": {"mean": 2.41, "standard_deviation": 0.21, "sites": 2}, "below_conduction_edge_in_hse06_ev": {"mean": 2.47, "standard_deviation": 0.15, "sites": 2}, "above_valence_edge_by_site_in_hse06_ev": [2.56, 2.27, null, null, null, null], "notes_on_hse06": ["At 4 of the 6 sites there is no value, as a carrier lay away from the defect, the orbital nearest the gap wasn't the defect's, the changed state wasn't found on it, a calculation failed, or a relaxed state is in doubt. Any mean leaves such sites out."]}], "u_by_charge_in_hse06_ev": {"+1": {"mean": -1.21, "standard_deviation": 0.27, "sites": 2}, "0": {"mean": 3.08, "standard_deviation": 0.85, "sites": 2}}, "states_in_hse06": [{"charge": "+2", "sites_where_it_is_the_lowest_of_the_charges_tried_somewhere_in_the_gap": 4, "sites_where_the_lowest_charge_is_unknown_as_one_has_no_energy": 2, "sites_by_unpaired_electrons": {"0": 6}, "bonds_of_the_added_F": {"Si": {"mean_number": 1.8, "mean_length_angstrom": 1.78}}, "formation_energy_in_hse06_ev": {"mean": -3.95, "standard_deviation": 1.1, "sites": 6}, "formation_energy_in_r2scan_ev": {"mean": -2.64, "standard_deviation": 1.14, "sites": 6}}, {"charge": "+1", "sites_by_where_its_carriers_lie": {"on or beside the defect": 5, "some trapped elsewhere in the film": 1}, "sites_where_it_is_the_lowest_of_the_charges_tried_somewhere_in_the_gap": 1, "sites_where_the_lowest_charge_is_unknown_as_one_has_no_energy": 2, "sites_by_unpaired_electrons": {"1": 6}, "sites_by_element_with_most_spin": {"Si": 6}, "the_guests_spin_and_bonds_are_of": "the 5 of these sites with no carrier elsewhere", "spin_on_the_added_F_where_the_state_has_unpaired_electrons": {"mean": 0.07, "standard_deviation": 0.04, "sites": 5}, "bonds_of_the_added_F": {"Si": {"mean_number": 1.2, "mean_length_angstrom": 1.65}}, "formation_energy_in_hse06_ev": {"mean": -1.91, "standard_deviation": 0.95, "sites": 6}, "formation_energy_in_r2scan_ev": {"mean": -1.34, "standard_deviation": 0.99, "sites": 6}}, {"charge": "0", "sites_by_where_its_carriers_lie": {"on or beside the defect": 3, "some trapped elsewhere in the film": 3}, "sites_where_it_is_the_lowest_of_the_charges_tried_somewhere_in_the_gap": 4, "sites_where_the_lowest_charge_is_unknown_as_one_has_no_energy": 2, "sites_by_unpaired_electrons": {"0": 6}, "the_guests_spin_and_bonds_are_of": "the 3 of these sites with no carrier elsewhere", "bonds_of_the_added_F": {"Si": {"mean_number": 1.0, "mean_length_angstrom": 1.61}}, "formation_energy_in_hse06_ev": {"mean": -0.48, "standard_deviation": 0.65, "sites": 6}, "formation_energy_in_r2scan_ev": {"mean": -0.5, "standard_deviation": 0.69, "sites": 6}}, {"charge": "−1", "sites_by_where_its_carriers_lie": {"some trapped elsewhere in the film": 4, "on or beside the defect": 2}, "sites_where_it_is_the_lowest_of_the_charges_tried_somewhere_in_the_gap": 4, "sites_where_the_lowest_charge_is_unknown_as_one_has_no_energy": 2, "sites_by_unpaired_electrons": {"1": 6}, "sites_by_element_with_most_spin": {"Si": 6}, "the_guests_spin_and_bonds_are_of": "the 2 of these sites with no carrier elsewhere", "spin_on_the_added_F_where_the_state_has_unpaired_electrons": {"mean": 0.05, "standard_deviation": 0.04, "sites": 2}, "bonds_of_the_added_F": {"Si": {"mean_number": 1.0, "mean_length_angstrom": 1.65}}, "formation_energy_in_hse06_ev": null, "formation_energy_in_r2scan_ev": null}], "film": {"cells": 6, "atoms_in_a_cell": {"N": 44, "O": 22, "Si": 44}, "atoms_of_all_its_cells_by_number_of_bonds_in_r2scan": {"N": {"2": 3, "3": 257, "4": 4}, "O": {"2": 128, "3": 4}, "Si": {"4": 259, "5": 5}}, "density_in_r2scan_rvv10_g_per_cm3": 2.84, "static_dielectric_constant_in_r2scan": 6.31, "electronic_dielectric_constant_in_r2scan": 3.33, "gap_in_hse06_ev": 4.68, "gap_in_r2scan_ev": 3.73, "cells_found_to_trap_one_hole_stably_with_nothing_added_in_hse06": "6 of 6", "level_of_that_hole_above_valence_edge_in_hse06_ev": {"mean": 0.44, "standard_deviation": 0.3, "sites": 6}, "cells_found_to_trap_one_electron_stably_with_nothing_added_in_hse06": "6 of 6", "level_of_that_electron_above_valence_edge_in_hse06_ev": {"mean": 3.75, "standard_deviation": 0.5, "sites": 6}}, "notes_on_the_results": {"warnings": ["In Si₃N₄, in both HSE06 and r²SCAN, a longer search lowered a few sites of defects in place of N by 2 eV or more, as the network rebonded about them, so these formation energies are the least settled."]}, "run_times": ["a batch of r²SCAN relaxations in our DFT code, 119 runs (110 atoms): 11 to 1,082 s each on 16 vCPUs (AMD EPYC, Intel Xeon).", "a batch of r²SCAN single points in our DFT code, 6 runs (110 atoms): 8 to 13 s each on 16 vCPUs (AMD EPYC).", "a batch of HSE06 relaxations in our DFT code, 38 runs (2 to 110 atoms): 12 to 844 s each on 16 vCPUs (AMD EPYC).", "a batch of HSE06 single points in our DFT code, 11 runs (110 atoms): 23 to 324 s each on 16 vCPUs (AMD EPYC)."]}